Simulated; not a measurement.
{"formula": "ZrZn2", "space_group": "Fd-3m", "property": "surface energy and work function", "of": {"face": "(1 1 0)", "terminations": ["Zn, with ZrZn at 1.30 Å beneath it as cut", "ZrZn, with Zn at 1.30 Å beneath it as cut"]}, "method": {"name": "r²SCAN on a slab", "program": "our DFT code", "known_error": "In our r²SCAN tests on four faces of Fe and Ni, work functions were 0.25 to 1.0 eV too low, and Fe's mean surface energy matched measurement; other magnets' are untested."}, "notes": ["The slab was started in the crystal's magnetic order, and no other was tried at the face.", "The surface stress is rough: in our test on one face of a metal, it went from 0.8 to 1.9 N/m with the mesh and the thickness.", "The moments are sizes, for each element's outermost atoms, however deep those lie. Each is within a sphere whose radius is about 0.4 of its atom's shortest bond, so a change in that bond at the face changes the value by that alone.", "The cut breaks 36.6 Zr–Zn (3.05 Å), 15.7 Zn–Zn (2.60 Å) and 5.2 Zr–Zr (3.18 Å) bonds per nm², for the two new faces together.", "The slab's two sides differ, so its energy and stress are their means, and any pair of numbers is in the order of the terminations.", "The slab is bare and stoichiometric. A learned potential (PET-OMat) chose its cut and starting positions, from which r²SCAN relaxed it, with its middle held. A reconstruction may have been missed, and no other thickness was tried.", "The remaining notes are on the crystal's structure and ground state.", "r²SCAN can give a metal moments that are too large, or that the real one lacks, and can choose the wrong order."], "values": {"mean_surface_energy_J_per_m2": 1.77, "work_function_eV": [4.41, 3.82], "mean_tensile_surface_stress_averaged_over_directions_N_per_m": 1.3, "outer_atoms_move_out_from_slab_middle_A": [{"Zn": -0.08}, {"Zr": -0.12, "Zn": -0.07}], "moment_within_spheres_of_topmost_atoms_μB": [{"Zr": 0.5}, {"Zr": 0.77}], "their_moment_within_spheres_in_the_crystal_μB": [{"Zr": 0.7}, {"Zr": 0.7}]}, "structure": {"origin_choice": 2, "cell": {"a": 7.354}, "sites": [["Zr", "8a", 0.125, 0.125, 0.125], ["Zn", "16d", 0.5, 0.5, 0.5]], "relaxed_in": "r²SCAN", "starting_structure": "a measured one from the Crystallography Open Database", "slab": {"atoms": 24, "thickness_A": 10.4, "surface_cell": {"a": 5.2, "b": 7.35, "gamma": 90.0}}}, "ground_state": {"method": "r²SCAN", "program": "our DFT code", "energy_above_hull_meV_per_atom": 0, "magnetic_order": "ferromagnetic"}, "notes_on_the_results": {"notes": ["Another cut of this face gives 1.74 J/m².", "The remaining notes are on the crystal's structure and ground state.", "Only estimates put some other structures of this formula higher, so one may still be lower. They rest partly on stored DFT results in our DFT code's r²SCAN and VASP's r²SCAN, shifted by a fit to the scale of our DFT code's r²SCAN, and partly on a structure that a learned potential relaxed, and DFT didn't."]}, "run_times": {"this_property": ["The learned potential PET-OMat, first guess at the structure, which DFT may not use (6 atoms): 9 s on 4 vCPUs (Intel Xeon).", "The learned potential PET-OMat, screening and relaxations of candidate slabs, 3 runs (at most 96 atoms): from 38 s (1 face) to 91 s (7 faces) on 16 vCPUs, summing to 2.8 min.", "Our DFT code, r²SCAN relaxation in a fixed cell (18 atoms, 49 k-points, spin-polarised, cell with vacuum, 4 steps): 1.9 min on 4 vCPUs (Intel Xeon Platinum 8175M).", "Our DFT code, r²SCAN relaxation in a fixed cell, 5 runs (spin-polarised, cell with vacuum): from 54 s (36 atoms, 28 k-points, 5 steps) to 3.0 min (48 atoms, 20 k-points, 5 steps) on 16 vCPUs, summing to 7.9 min.", "Our DFT code, r²SCAN single point, 6 runs (spin-polarised): from 56 s (6 atoms, 2,178 k-points) to 3.1 min (12 atoms, 1,200 k-points) on 4 vCPUs, summing to 10 min.", "Our DFT code, r²SCAN single point, 6 runs (spin-polarised): from 67 s (18 atoms, 121 k-points, cell with vacuum) to 3.5 min (48 atoms, 48 k-points, cell with vacuum) on 16 vCPUs, summing to 12 min.", "Together these used 6.9 vCPU-hours.", "These runs were for 6 cuts of its faces together."]}}